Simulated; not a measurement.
{"formula": "Mg3IrGa3", "space_group": "C2/m", "property": "Mössbauer parameters", "of": {"nucleus": "193Ir"}, "method": {"name": "r²SCAN", "program": "dft", "known_error": "These runs use's own PAW data, which differ from the ground state's."}, "notes": ["Spin–orbit coupling is left out, which can move the gradients at and beside Ir. In our tests it moved some heavy elements' by next to nothing, and Bi's in Bi₂Se₃ by over half."], "structure": {"cell": {"a": 9.87, "b": 3.84, "c": 14.302, "beta": 106.83}, "sites": [["Mg", "4i", 0.0119, 0, 0.3759], ["Mg", "4i", 0.1132, 0, 0.9219], ["Mg", "4i", 0.2494, 0, 0.2413], ["Ir", "4i", 0.2729, 0, 0.6238], ["Ga", "4i", 0.3517, 0, 0.4689], ["Ga", "4i", 0.3897, 0, 0.9243], ["Ga", "4i", 0.4768, 0, 0.7735]], "relaxed_in": "r²SCAN", "starting_structure": "a calculated one from the Alexandria database"}, "values": {"sites": {"Ir": {"isomer_shift_mm_per_s": 0.71, "quadrupole_splitting_mm_per_s": -2.78, "Vzz_1e21_V_per_m2": -17.7, "asymmetry": 0.34, "Vzz_axis": "at 59° to its shortest bond (to Ga)"}}}, "ground_state": {"method": "r²SCAN", "program": "dft", "energy_above_hull_meV_per_atom": 66, "magnetic_order": "none"}, "notes_on_the_results": {"notes": ["The parameters are for atoms at rest. Velocities are for the γ ray of 73 keV. The splitting has the sign of eQVzz, for the ground level's tabulated quadrupole moment Q of +751 mb (Stone, IAEA, INDC(NDS)-0833, 2021).", "By Löwdin's projections in the DFT code, Ir's d orbitals hold 8.43 electrons, and dxy + dx²−y² − (dxz + dyz)/2 − dz² is +0.05, with z along the axis of Vzz. These counts move charge from anions to cations, so they compare only between sites with like neighbours, and to about 0.03 electron. A positive imbalance makes Vzz more positive, but uneven p orbitals, which aren't counted, often outweigh it.", "The isomer shift is against Ir metal, from the density at the nucleus by a straight line that is fitted to the measured shifts of 7 sites. So few sites make the known error itself unsure, and five of them are complex ions, which we calculated in salts of our own choice."]}, "run_times": {"this_property": ["r²SCAN single point with electric field gradients (14 atoms, 864 k-points): 27 s on 16 vCPUs (AMD EPYC).", "r²SCAN single point with electric field gradients on a coarser k-mesh as a check (14 atoms, 405 k-points): 2.0 min on 4 vCPUs (Intel Xeon).", "r²SCAN single point (14 atoms, 405 k-points): 28 s on 16 vCPUs (AMD EPYC).", "Together these used 23 vCPU-minutes."]}}